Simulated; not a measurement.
{"molecule": "RuO(OH)", "what": "The cross section and rate for the ionisation of hydroxooxoruthenium by electrons, with its polarisability, in the gas", "formula": "HO2Ru", "ligands": {"OH": "hydroxo"}, "about": "Each species is calculated as one molecule in vacuum, in its lowest form found. Molecules are chosen to fill series, and some have never been made.", "series": ["The ions of MO(OH), in the gas", "The ions of Ru(O)X, in the gas", "The ions of RuOₙ(OH), in the gas", "The ions of RuO(OH)ₙ, in the gas"], "method": {"structure": "The lowest form found of the neutral, a doublet, from starts that the learned potential OrbMol-v2 proposed. It was relaxed in ωB97X-D3(BJ), in PySCF.", "cross_section": "The binary-encounter-Bethe (BEB) model of Kim and Rudd (Phys. Rev. A 50, 3954), a formula with no fitted constant, on the binding and kinetic energies of Hartree–Fock orbitals from PySCF 2.15.1. Those are in def2-TZVP. The highest level is moved to ωB97M-V's vertical ionisation energy, as is any that lies above that, and the others keep Hartree–Fock's energies, which are often too deep. The rates depend strongly on those levels, so they're rougher than the peak. It's the total over all the ions that a collision gives, but leaves out excitation followed by autoionisation. Orbitals of like energies are listed together. Atoms beyond Ne have that basis uncontracted, and SBKJC core potentials, after Huo and Kim (Chem. Phys. Lett. 319, 576). Ionisation from those cores is left out.", "on_G₀W₀'s_levels": "The same sum, on ωB97X-D3(BJ)'s orbitals in that basis, with their binding energies from PySCF's G₀W₀ (density-fitted, by analytic continuation), and with no level moved. Each estimates a band of the photoelectron spectrum, without spin–orbit coupling, though beyond about 20 eV a real band often breaks up into satellites. Levels that DFT puts deeper than 40 eV only keep DFT's energies, and are marked so. A level's make-up is Löwdin's, in the free atoms' orbitals. Each spin has levels of its own, which only roughly stand for the ion's multiplets.", "dipole_and_polarisability": "ωB97M-V without its VV10 term, in PySCF, with all electrons in x2c-TZVPPall and diffuse functions. The polarisability is the electronic part alone, from the dipole in small static fields."}, "checks_against_measurements": ["On 1 measured peak cross section of a transition metal's compound, BEB on Hartree–Fock's levels is off by 0.30 Å² (2.0%), but that is too few to judge. BEB on G₀W₀'s levels is off by 9.7%.", "The rates, and the cross sections away from the peak, aren't checked.", "On 23 measured first photoelectron bands of transition metals' compounds (mostly closed shells), G₀W₀ is off by a mean of 0.25 eV (2.6%) and at most 0.7 eV, which passes the limit of 5% that was set beforehand. Their deeper levels aren't checked.", "On 16 measured polarisabilities (of hydrides, halides, three metallocenes and OsO4), ωB97M-V is off by a mean of 0.31 Å³ (3.6%), which passes the limit of 6% that was set beforehand, as do its trends. It had no case like this one, so this counts as unchecked."], "doubts": ["Some of these results are doubtful; see the notes after them."], "vertical_ionisation_energy_eV": {"ωB97M-V": 8.5, "PBE0-D3(BJ)": 8.51, "r²SCAN-D4": 8.47, "B2GP-PLYP-D3(BJ)": 8.16, "CCSD(T)": 8.37}, "Hartree–Fock_orbitals_[binding_eV,kinetic_eV,electrons]": [[10.3, 82.5, 1, "moved to the ionisation energy"], [11.2, 66.6, 2], [11.4, 67.5, 1], [11.9, 69.7, 1], [12.5, 57.1, 2], [13.2, 58.0, 1], [13.7, 69.2, 1], [14.0, 53.3, 1], [14.5, 61.0, 1], [14.9, 55.8, 1], [14.9, 70.2, 1], [15.4, 57.3, 1], [17.8, 62.0, 1], [19.3, 56.2, 2], [32.2, 82.3, 1], [34.2, 84.5, 1], [35.4, 74.8, 2], [61.0, 59.8, 4], [61.9, 60.8, 1], [63.6, 59.0, 1], [88.9, 37.2, 2], [559.1, 794.5, 4]], "BEB_cross_section_Å²": {"10 eV": 0.0746, "12 eV": 0.247, "15 eV": 0.988, "20 eV": 2.63, "30 eV": 5.05, "50 eV": 7.23, "70 eV": 7.94, "100 eV": 8.09, "200 eV": 6.95, "500 eV": 4.36, "1000 eV": 2.72}, "its_peak": {"eV": 92, "Å²": 8.11}, "BEB_rate_coefficient_for_Maxwellian_electrons_m³_per_s": {"kT = 2 eV": {"value": 1.8e-16, "with_the_methods'_highest_and_lowest_ionisation_energies": [1.8e-16, 2e-16]}, "kT = 3 eV": {"value": 1.4e-15, "with_the_methods'_highest_and_lowest_ionisation_energies": [1.4e-15, 1.5e-15]}, "kT = 5 eV": {"value": 9.5e-15, "with_the_methods'_highest_and_lowest_ionisation_energies": [9.5e-15, 9.8e-15]}, "kT = 10 eV": {"value": 5.1e-14, "with_the_methods'_highest_and_lowest_ionisation_energies": [5.1e-14, 5.2e-14]}}, "on_G₀W₀'s_levels": {"G₀W₀_levels_[binding_eV,kinetic_eV,electrons,make-up]": [[8.0, 49.1, 1, "38% Ru 4d, 32% Ru 5s"], [9.2, 68.6, 2, "95% Ru 4d"], [9.7, 68.0, 2, "94% Ru 4d"], [12.4, 60.7, 4, "93% O 2p"], [13.5, 70.6, 1, "75% O 2p"], [14.1, 72.2, 1, "73% O 2p"], [14.3, 59.0, 4, "64% O 2p, 35% Ru 4d"], [18.2, 59.0, 2, "66% O 2p"], [28.8, 85.8, 2, "86% O 2s"], [30.9, 75.9, 2, "75% O 2s"], [53.8, 60.7, 4, "100% Ru 4p", "DFT's"], [56.3, 59.4, 2, "95% Ru 4p", "DFT's"], [78.1, 37.5, 2, "97% Ru 4s", "DFT's"], [524.0, 793.9, 4, "100% O 1s", "DFT's"]], "BEB_cross_section_Å²": {"10 eV": 0.276, "12 eV": 0.815, "15 eV": 1.9, "20 eV": 3.89, "30 eV": 6.55, "50 eV": 8.85, "70 eV": 9.53, "100 eV": 9.55, "200 eV": 8.03, "500 eV": 4.96, "1000 eV": 3.07}, "its_peak": {"eV": 84, "Å²": 9.63}, "BEB_rate_coefficient_for_Maxwellian_electrons_m³_per_s": {"kT = 2 eV": 4.2e-16, "kT = 3 eV": 2.7e-15, "kT = 5 eV": 1.5e-14, "kT = 10 eV": 7e-14}, "agreement": "Its first level, at 8.01 eV, is 6% below ωB97M-V's vertical ionisation energy without its spin–orbit shift. Its peak is 19% above that on Hartree–Fock's levels, and its rate at kT = 3 eV is 93% above theirs."}, "in_ωB97M-V": {"dipole_moment_D": 2.31, "mean_polarisability_Å³": 6.7}, "atoms_in_ωB97X-D3(BJ)_Å": "Ru 0.000 0.000 0.000; O -0.817 -0.369 -1.348; O 0.308 0.457 1.739; H -0.034 0.673 2.606", "notes_on_the_results": {"doubts": ["Hartree–Fock settled in another electronic state than DFT's, so the sum on its levels is rougher than usual.", "The methods disagree on the spin of RuO(OH): the quartet is lower in r²SCAN-D4, by up to 0.03 eV. The relaxed RuO(OH) is taken as the doublet in every method."]}, "run_times": ["ωB97X-D3(BJ) relaxations of a neutral species, with its vibrations, and its single points in four functionals and with spin–orbit coupling, and its ions at that structure, its Hartree–Fock orbitals and its dipole in small fields, in PySCF (4 atoms): 754 s on 4 vCPUs (AMD EPYC).", "ωB97X-D3(BJ) single points of a neutral and its cation, with the neutral's Hartree–Fock orbitals and G0W0 levels, in PySCF (4 atoms): 47 s on 4 vCPUs (Intel Xeon)."]}